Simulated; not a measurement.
{"formula": "Ti2FePt9", "space_group": "P4/mmm", "property": "relaxed structure and formation energy", "method": {"name": "r²SCAN", "program": "our DFT code", "known_error": "On magnetic metals in our tests, it missed measured formation enthalpies by 0.08 eV per atom and volumes by 2% on average. Its competing phases and elements may have used any of our builds. Put on one zero, their energies agreed within 0.13 meV per atom in nine of ten, but about one magnetic run in fifty ended in another state."}, "notes": ["A learned potential took the relaxation's first steps, and DFT finished it. No distortion of lower symmetry was looked for, except any that an order of spins or orbitals brings, so the crystal may be unstable against one.", "The values with spin–orbit coupling rest on a further run, with no atom moved and the spins started along c. All the others leave it out. In our tests on six compounds, our DFT code and VASP differed by 0.01 eV per atom on average in the coupling's effect on the formation energy.", "The hull is built from a list of measured and predicted phases of these elements, in the same method. Most of those were relaxed by a learned potential and then loosely by DFT, which in a few left the potential's cell as it was.", "In our tests the cohesive energies of 22 transition metals missed by 0.4 eV per atom on average, and a compound carries its elements' errors in proportion.", "The states at the Fermi level are averaged over about 0.1 eV.", "A label such as Pt1 counts that element's sites, in the structure's order.", "The formation energy is relative to ω-Ti (lower in r²SCAN than its usual form), ferromagnetic bcc Fe and fcc Pt.", "Our list of phases has no other structure of this formula, so none was compared.", "r²SCAN puts the magnetic metals Cr, Fe and Co too low in energy beside many of their compounds, so one that has been made can seem unstable, most of all where that element is among its competing phases. In our tests, the formation energies of CoSb, Co₂P, Zr₂Co, HfCo₂, FeGe, FeSi and Cr₃Si lay about 0.1 to 0.2 eV per atom above measured ones, but those of Pt's alloys with Cr or Fe (CrPt₃, FePt, FePt₃ and Fe₃Pt) lay about as far below.", "r²SCAN can give a metal moments that are too large, or that the real one lacks, and can choose the wrong order."], "values": {"formation_energy_eV_per_atom": -0.731, "energy_above_hull_meV_per_atom": 0, "cohesive_energy_eV_per_atom": 6.16, "band_gap_eV": 0.0, "states_at_fermi_level_per_eV_per_atom": 0.39, "unenhanced_sommerfeld_coefficient_mJ_per_K2_per_mol_of_atoms": 0.92, "density_g_per_cm3": 17.69, "volume_Å3_per_atom": 14.92, "magnetic_order": "antiferromagnetic", "kind_of_order_is_decided_in_this_method": true, "net_moment_μB_per_formula_unit": 0.0, "formation_energy_with_spin_orbit_eV_per_atom": -0.711, "band_gap_with_spin_orbit_eV": 0.0, "states_at_fermi_level_with_spin_orbit_per_eV_per_atom": 0.4, "dimensions_of_bonding": 3, "is_polar": false, "nearest_neighbours_Å": {"Ti–Pt": 2.72, "Fe–Pt": 2.76, "Pt–Pt": 2.76}, "neighbours": {"Ti": "12 Pt (4 at 2.72, 4 at 2.76 and 4 at 2.80 Å) [cuboctahedron]", "Fe": "12 Pt (4 at 2.76 and 8 at 2.77 Å) [cuboctahedron]", "Pt1": "4 Fe at 2.76 Å and 8 Pt at 2.77 Å [cuboctahedron]", "Pt2": "8 Pt at 2.76 Å and 4 Ti at 2.80 Å [cuboctahedron]", "Pt3": "8 Pt at 2.76 Å and 4 Ti at 2.76 Å [cuboctahedron]", "Pt4": "2 Ti at 2.72 Å, 8 Pt (6 at 2.76 and 2 at 2.77 Å) and 2 Fe at 2.77 Å [cuboctahedron]"}, "shortest_distances_of_other_pairs_Å": {"Ti–Fe": 3.86, "Ti–Ti": 3.91, "Fe–Fe": 3.91}, "lowest_mixture_of_other_formulas": [{"formula": "Ti3FePt12", "space_group": "P4/mmm", "share_of_atoms": 0.667, "formation_energy_eV_per_atom": -0.78, "structure_is_from": "Alexandria"}, {"formula": "TiFePt6", "space_group": "P4/mmm", "share_of_atoms": 0.333, "formation_energy_eV_per_atom": -0.629, "structure_is_from": "Alexandria"}], "energy_above_that_mixture_meV_per_atom": -2}, "structure": {"cell": {"a": 3.907, "c": 11.732}, "sites": [["Ti", "2g", 0, 0, 0.3291], ["Fe", "1a", 0, 0, 0], ["Pt", "1c", 0.5, 0.5, 0], ["Pt", "2e", 0, 0.5, 0.5], ["Pt", "2h", 0.5, 0.5, 0.3338], ["Pt", "4i", 0, 0.5, 0.1678]], "relaxed_in": "r²SCAN", "before_relaxation": {"source": "a calculated one from the Alexandria database", "space_group": "P4/mmm", "cell": {"a": 3.939, "c": 11.807}, "sites": [["Ti", "2g", 0, 0, 0.3291], ["Fe", "1a", 0, 0, 0], ["Pt", "1c", 0.5, 0.5, 0], ["Pt", "2e", 0, 0.5, 0.5], ["Pt", "2h", 0.5, 0.5, 0.3336], ["Pt", "4i", 0, 0.5, 0.1671]]}}, "notes_on_the_results": {"notes": ["The relaxed crystal is itself among the listed phases, one from Alexandria."]}, "run_times": {"relaxation_and_ground_state": ["The learned potential PET-OMat, first guess at the structure, which DFT may not use (12 atoms): 8 s on 4 vCPUs (AMD EPYC).", "Our DFT code, r²SCAN single point, 4 runs (12 atoms): from 12 s (50 k-points, spin-polarised) to 24 s (256 k-points, spin-polarised, light settings) on 4 vCPUs (AMD EPYC), summing to 70 s.", "Our DFT code, r²SCAN single point, 7 runs (spin-polarised): from 15 s (12 atoms, 486 k-points) to 47 s (24 atoms, 320 k-points) on 16 vCPUs (AMD EPYC), summing to 2.7 min.", "Our DFT code, r²SCAN relaxation, 2 runs (spin-polarised, 4 steps): 12 s (12 atoms, 196 k-points) and 33 s (24 atoms, 112 k-points) on 16 vCPUs (AMD EPYC).", "Our DFT code, r²SCAN single point with band energies (24 atoms, 320 k-points, bands at 113 k-points, spin-polarised): 97 s on 16 vCPUs (AMD EPYC).", "Our DFT code, r²SCAN single point with density of states (24 atoms, 60 k-points, 480-point k-mesh for the density of states, spin-polarised): 54 s on 16 vCPUs (AMD EPYC).", "Our DFT code, r²SCAN+SOC single point with density of states (24 atoms, 60 k-points, 480-point k-mesh for the density of states): 2.7 min on 16 vCPUs (AMD EPYC).", "Together these used 2.4 vCPU-hours."]}}